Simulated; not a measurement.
{"formula": "SnSbO4", "space_group": "Cmmm", "property": "effective masses", "method": {"name": "r²SCAN without spin–orbit coupling or phonons, as the bare bands' conductivity masses, averaged over each edge's carriers at 300 K", "program": "The DFT code and BoltzTraP2 26.3.1"}, "notes": ["A carrier's mass is the harmonic mean over directions.", "The distance to the next band is the least at one k-point, among the states within 0.1 eV of the edge.", "Coordinates of k are in the reciprocal axes of the conventional cell."], "caution": "Some of these results are doubtful; see the notes after them.", "values": {"electron_mass_mₑ": 0.71, "electron_masses_by_direction_mₑ": {"along c": 0.54, "along b": 0.73, "along a": 0.99}, "electron_density_of_states_mass_mₑ": 0.7, "effective_density_of_conduction_states_at_300_K_per_cm3": 1.5e+19, "conduction_bottom_at": "zone-boundary point k = (0, 0, 0.5)", "distance_to_the_next_conduction_band_eV": 1.91, "hole_mass_mₑ": 0.61, "hole_masses_by_direction_mₑ": {"along b": 0.3, "along c": 0.64, "along a": 14}, "hole_density_of_states_mass_mₑ": 2.1, "effective_density_of_valence_states_at_300_K_per_cm3": 7.8e+19, "valence_top_at": "zone-boundary point k = (0.5, 0.5, 0.5)", "distance_to_the_next_valence_band_eV": 2.98}, "structure": {"cell": {"a": 6.772, "b": 6.862, "c": 6.591}, "sites": [["Sn", "4k", 0, 0, 0.2468], ["Sb", "2b", 0.5, 0, 0], ["Sb", "2c", 0.5, 0, 0.5], ["O", "4i", 0, 0.2002, 0], ["O", "4j", 0, 0.1817, 0.5], ["O", "8o", 0.3045, 0, 0.2235]], "relaxed_in": "r²SCAN", "starting_structure": "a calculated one from the Alexandria database"}, "ground_state": {"method": "r²SCAN", "program": "dft", "energy_above_hull_meV_per_atom": 118, "magnetic_order": "none"}, "notes_on_the_results": {"notes": ["The gap of these bands, 0.61 eV, is well under HSE06's with spin–orbit coupling, 1.21, so their edges may be other states than the real ones, or have other shapes.", "The remaining notes are on the crystal's structure and ground state.", "At its size, the gap in r²SCAN is typically 20 to 40% too narrow, by our tests, and can be under half the real one."], "on_the_method": {"known_error": "These bands' gap is far from HSE06's, which our tests don't cover, and a light band's mass can then be off by a factor of two or more."}}, "run_times": {"this_property": ["r²SCAN single point with band energies (12 atoms, 150 k-points, bands at 75 k-points): 17 s on 4 vCPUs (AMD EPYC).", "r²SCAN single point with band energies, 5 runs (12 atoms, 150 k-points): from 6 s (bands at 258 k-points) to 11 s (bands at 276 k-points) on 16 vCPUs (AMD EPYC), summing to 43 s.", "BoltzTraP2, band interpolation and Boltzmann transport (12 atoms, 2 bands, 813 irreducible k-points): 42 s on 4 vCPUs (AMD EPYC).", "Together these used 15 vCPU-minutes."]}}